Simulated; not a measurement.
{"formula": "La4InSi3", "space_group": "Pmm2", "property": "relaxed structure and formation energy", "method": {"name": "r²SCAN", "program": "dft", "known_error": "On alloys and other crystals with few anions or none in our tests, it missed measured formation enthalpies by 0.05 eV per atom and volumes by 1.5% on average. Its competing phases and elements may have used any of our builds. Put on one zero, their energies agreed within 0.13 meV per atom in nine of ten, but about one magnetic run in fifty ended in another state."}, "notes": ["A learned potential took the relaxation's first steps, and DFT finished it. No distortion of lower symmetry was looked for, except any that an order of spins or orbitals brings, so the crystal may be unstable against one.", "The hull is built from a list of measured and predicted phases of these elements, in the same method. Most of those were relaxed by a learned potential and then loosely by DFT, which in a few left the potential's cell as it was.", "The states at the Fermi level are averaged over about 0.1 eV.", "A label such as La1 counts that element's sites, in the structure's order.", "The formation energy is relative to double hcp La, tetragonal In and diamond Si.", "Our list of phases has no other structure of this formula, so none was compared.", "r²SCAN can give a metal moments that are too large, or that the real one lacks, and can choose the wrong order."], "caution": "Some of these results are doubtful; see the notes after them.", "structure": {"cell": {"a": 4.147, "b": 4.611, "c": 11.605}, "sites": [["La", "1a", 0, 0, 0], ["La", "1b", 0, 0.5, 0.4849], ["La", "1c", 0.5, 0, 0.2742], ["La", "1d", 0.5, 0.5, 0.7853], ["In", "1a", 0, 0, 0.7015], ["Si", "1b", 0, 0.5, 0.2003], ["Si", "1c", 0.5, 0, 0.5534], ["Si", "1d", 0.5, 0.5, 0.0718]], "relaxed_in": "r²SCAN", "before_relaxation": {"source": "a guess, made by putting other elements into another crystal's structure, and relaxing or resizing it with learned potentials", "space_group": "Pmm2", "cell": {"a": 4.15, "b": 4.587, "c": 11.403}, "sites": [["La", "1a", 0, 0, 0], ["La", "1b", 0, 0.5, 0.4841], ["La", "1c", 0.5, 0, 0.2687], ["La", "1d", 0.5, 0.5, 0.7807], ["In", "1a", 0, 0, 0.7016], ["Si", "1b", 0, 0.5, 0.1976], ["Si", "1c", 0.5, 0, 0.5504], ["Si", "1d", 0.5, 0.5, 0.0683]]}}, "values": {"formation_energy_eV_per_atom": -0.742, "energy_above_hull_meV_per_atom": 29, "cohesive_energy_eV_per_atom": 4.76, "band_gap_eV": 0.0, "states_at_fermi_level_per_eV_per_atom": 0.54, "unenhanced_sommerfeld_coefficient_mJ_per_K2_per_mol_of_atoms": 1.27, "density_g_per_cm3": 5.65, "volume_Å3_per_atom": 27.74, "magnetic_order": "ferrimagnetic", "kind_of_order_is_decided_in_this_method": false, "net_moment_μB_per_formula_unit": 0.0, "dimensions_of_bonding": 3, "is_polar": true, "nearest_neighbours_Å": {"Si–Si": 2.55, "In–Si": 2.69, "La–Si": 3.2, "La–In": 3.25}, "neighbours": {"La1": "6 Si (4 at 3.21 and 2 at 3.27 Å), 1 In at 3.46 Å and 6 La (2 at 3.80 and 4 at 3.98 Å)", "La2": "5 Si (4 at 3.20 and 1 at 3.30 Å), 2 In at 3.41 Å and 8 La (4 at 3.95, 2 at 4.06 and 2 at 4.15 Å)", "La3": "7 Si (4 at 3.22, 1 at 3.24 and 2 at 3.29 Å) and 6 La (2 at 3.80 and 4 at 3.95 Å)", "La4": "4 In at 3.25 Å, 3 Si (1 at 3.32 and 2 at 3.54 Å) and 8 La (4 at 3.98, 2 at 4.06 and 2 at 4.15 Å)", "In": "2 Si at 2.69 Å (101° apart) and 7 La (4 at 3.25, 2 at 3.41 and 1 at 3.46 Å)", "Si1 and Si3": "2 Si at 2.55 Å (109° apart) and 7 La at 3.21 to 3.32 Å", "Si2": "2 In at 2.69 Å (101° apart) and 7 La (4 at 3.20, 1 at 3.24 and 2 at 3.54 Å)"}, "lowest_mixture_of_other_formulas": [{"formula": "LaSi", "space_group": "Cmcm", "share_of_atoms": 0.75, "formation_energy_eV_per_atom": -0.809, "structure_is_from": "the Materials Project"}, {"formula": "LaIn", "space_group": "I4/mmm", "share_of_atoms": 0.25, "formation_energy_eV_per_atom": -0.66, "structure_is_from": "our own calculations"}], "energy_above_that_mixture_meV_per_atom": 29}, "notes_on_the_results": {"notes": ["Another order lies about as low in the rougher runs, and the net moment is small, so the kind of order isn't decided.", "The relaxed crystal is itself among the listed phases, one built by analogy with a form of La₄GaSi₃."]}, "run_times": {"relaxation_and_ground_state": ["The learned potential PET-MAD, first guess at the structure, which DFT may not use (8 atoms): 38 s on 4 vCPUs (AMD EPYC).", "r²SCAN single point, 14 runs (8 atoms): from 14 s (210 k-points, light settings) to 53 s (210 k-points, spin-polarised, light settings) on 4 vCPUs (AMD EPYC), summing to 8.0 min.", "r²SCAN single point, 26 runs (spin-polarised): from 13 s (16 atoms, 100 k-points, light settings) to 53 s (16 atoms, 112 k-points, light settings) on 16 vCPUs, summing to 13 min.", "r²SCAN relaxation, 2 runs (8 atoms, spin-polarised, 5 steps): 22 s (192 k-points) and 38 s (432 k-points) on 16 vCPUs (AMD EPYC).", "r²SCAN single point with band energies (8 atoms, 432 k-points, bands at 186 k-points, spin-polarised): 36 s on 16 vCPUs (AMD EPYC).", "Together these used 4.6 vCPU-hours."]}}